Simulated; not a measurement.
{"formula": "Sr6YCr(BO3)6", "space_group": "R-3", "property": "refractive index and optical absorption", "method": {"name": "r²SCAN+U by independent particles, moved to HSE06's gap, without excitons, local fields, phonons or spin–orbit coupling", "program": "dft", "known_error": "We have no test on magnets, and in our tests on 54 other crystals with direct gaps over 1.2 eV, it missed the refractive index measured below the gap by 3% on average."}, "notes": ["In a magnet one shift for all transitions is crude, and those within an ion's own shell, which colour many such crystals, are missing.", "The onsets share the error of HSE06's gap. In our tests on 44 magnetic insulators of 3d metals, HSE06 missed the measured gap, mostly an edge of absorption, by 0.7 eV on average, and was usually too wide.", "The remaining notes are on the crystal's structure and ground state.", "In our tests on oxides, the gap in r²SCAN with a U missed measured ones by 0.5 eV on average, and was about as often too wide as too narrow.", "r²SCAN+U can choose the wrong magnetic order, or give one to a crystal that really has none."], "caution": "The crystal's structure or ground state is in some doubt; see the notes after the results.", "structure": {"cell": {"a": 12.194, "c": 9.141}, "sites": [["Sr", "18f", 0.0426, 0.4716, 0.3049], ["Y", "3a", 0, 0, 0], ["Cr", "3b", 0, 0, 0.5], ["B", "18f", 0.057, 0.1923, 0.2414], ["O", "18f", 0.0071, 0.2632, 0.1908], ["O", "18f", 0.0326, 0.8715, 0.1509], ["O", "18f", 0.0432, 0.157, 0.3874]], "relaxed_in": "r²SCAN+U (U = 1 eV on Cr)", "starting_structure": "a calculated one from the Materials Cloud three-dimensional crystals database, as copied in the data set Massive Atomic Diversity"}, "values": {"refractive_index_at_long_wavelengths": 1.73, "electronic_permittivity": 2.98, "refractive_index_at_589_nm": 1.74, "refractive_index_at_589_nm_by_polarisation": {"across c": 1.74, "along c": 1.76}, "birefringence_at_long_wavelengths": 0.016, "birefringence_at_589_nm": 0.017, "abbe_number": 60, "onset_of_direct_absorption_at_1_per_μm_eV": 5.89, "onset_above_band_gap_eV": 0.52, "onset_of_direct_absorption_at_10_per_μm_eV": 5.98, "direct_absorption_at_589_nm_per_μm": 0, "efficiency_of_an_ideal_solar_cell_0.5_μm_thick_by_direct_absorption_percent": 0.0}, "ground_state": {"method": "r²SCAN+U", "program": "dft", "energy_above_hull_meV_per_atom": 0, "magnetic_order": "ferromagnetic", "kind_of_order_is_decided_in_this_method": false}, "notes_on_the_results": {"notes": ["Every transition is moved up by 1.54 eV, which makes the least direct gap 5.40 eV, as in HSE06. The band gap in HSE06 is 5.37 eV, and without phonons nothing is absorbed between the two.", "The transition across r²SCAN+U's least direct gap, at Γ, is forbidden or nearly so: its Kane energy 2|p|²/m is under 0.01 eV. The first transition at that point whose mean Kane energy is 1 eV or more lies 1.72 eV higher.", "Direct absorption that is under 1 per μm, but can still matter in a thick piece, begins at the least direct gap of 5.40 eV.", "Up to 12 eV, the mean ε₂, smoothed, has peaks of 0.74 at 6.1 eV, 1.2 at 7.7 eV, 2.8 at 9.3 eV and 3.9 at 11.1 eV.", "The remaining notes are on the crystal's structure and ground state.", "The magnetic order is undecided, since the lowest states are too close to rank with confidence. The spins lie 7.7 Å or more apart and hardly couple, so they would be paramagnetic at all but the lowest temperatures."]}, "run_times": {"this_property": ["HSE06 single point with band energies (32 atoms, 3×3×3 k-mesh, bands at 2 k-points, spin-polarised): 88 s on 16 vCPUs (AMD EPYC).", "r²SCAN+U single point with independent-particle optics, 2 runs (32 atoms, 128 k-points, spin-polarised): 34 s (1 k-point for the optics, 93 empty bands) and 31 min (128 empty bands) on 16 vCPUs (AMD EPYC).", "Together these used 8.7 vCPU-hours."]}}